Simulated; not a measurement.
{"formula": "Ce6Si4S17", "space_group": "P-1", "property": "the f ion's valence, multiplet and levels, and the gap that they leave", "method": {"name": "the Hubbard-I limit, starting from the crystal as relaxed in r²SCAN", "program": "Elk 10.2.4; Quantum ESPRESSO 7.5 for the free ion's tabulated level and orbital", "run_in": "PBEsol", "as_run": ["Hubbard-I limit, from all-electron PBEsol without spin in Elk, with Ce's 4f electrons held in its core. The model omits their mixing with the bands, and their crystal field. The count is changed on every Ce at once, so a dilute one's levels may differ."], "by_quantity": ["band gap: PBEsol with Hubbard-I f levels; probably, if the other bands' is wider than in PBEsol", "effective moment of the f ion: the free ion's multiplets, at 300 K", "position of the lowest empty 4f level, valence of the f ion: Hubbard-I limit"], "in_general": "All-electron PBEsol holds the f electrons in the core. Half an electron more or fewer gives the energy to gain or lose one. The free ion's multiplets are added, scaled to the lanthanides' measured spectra and ionisation energies (NIST). Mixing, crystal field and relaxation are left out. The loss energy is within 0.4 eV of EuO's and Ce₂O₃'s measured gaps, the gain energy 1 eV under Eu₂O₃'s (arXiv:1203.6771, cond-mat/0503667). Elk gives the crystal's levels, Quantum ESPRESSO the free ion's level and orbital, and TRIQS its multiplets. Our own scripts integrate the orbital's repulsion, add these up and choose the valence.", "caveats": ["PBEsol puts the filled bands too high.", "The f level, and any gap that it sets, moves by about 0.3 eV with the size of the sphere in which the f electrons are held."]}, "notes": ["Hubbard-I limit, from all-electron PBEsol without spin in Elk, with Ce's 4f electrons held in its core. The model omits their mixing with the bands, and their crystal field. The count is changed on every Ce at once, so a dilute one's levels may differ."], "caution": "Some of these results are doubtful; see the notes after them.", "structure": {"cell": {"a": 9.004, "b": 10.058, "c": 14.372, "alpha": 82.14, "beta": 86.82, "gamma": 89.3}, "sites": [["Ce", "2i", 0.0209, 0.2692, 0.4591], ["Ce", "2i", 0.0826, 0.5804, 0.1668], ["Ce", "2i", 0.1057, 0.8827, 0.8176], ["Ce", "2i", 0.3311, 0.9124, 0.342], ["Ce", "2i", 0.3686, 0.5671, 0.6759], ["Ce", "2i", 0.4472, 0.2376, 0.0009], ["Si", "2i", 0.231, 0.9384, 0.0985], ["Si", "2i", 0.2488, -0.0021, 0.5842], ["Si", "2i", 0.2513, 0.5589, 0.9241], ["Si", "2i", 0.2741, 0.5586, 0.3938], ["S", "2i", 0.0101, 0.8737, 0.1141], ["S", "2i", 0.0152, 0.9934, 0.6232], ["S", "2i", 0.0424, 0.6474, 0.9524], ["S", "2i", 0.0696, 0.6445, 0.7219], ["S", "2i", 0.1063, 0.7003, 0.3456], ["S", "2i", 0.1861, 0.4819, 0.5314], ["S", "2i", 0.2482, 0.1133, 0.1667], ["S", "2i", 0.2568, 0.3858, 0.8521], ["S", "2i", 0.2945, 0.8072, 0.5408], ["S", "2i", 0.2983, 0.4112, 0.3039], ["S", "2i", 0.3084, 0.1316, 0.4632], ["S", "2i", 0.3212, 0.9814, 0.9572], ["S", "2i", 0.3395, 0.4999, 0.0569], ["S", "2i", 0.3557, 0.0256, 0.7061], ["S", "2i", 0.3666, 0.7839, 0.1657], ["S", "2i", 0.3833, 0.7097, 0.8402], ["S", "2i", 0.4809, 0.6539, 0.3943]], "relaxed_in": "r²SCAN", "starting_structure": "a measured one from the Crystallography Open Database"}, "values": {"f_ion's_valence_in_the_Hubbard-I_limit": 3, "energy_to_lift_an_f_electron_into_the_empty_bands_in_the_Hubbard-I_limit_in_eV": 3.3, "energy_to_bring_an_electron_from_the_filled_bands_into_the_f_shell_in_the_Hubbard-I_limit_in_eV": 4.9, "gap_in_the_Hubbard-I_limit_where_it_is_zero_or_a_4f_level_sets_it_in_eV": "3.2 (probably, if the other bands' is wider than in PBEsol)", "PBEsol_gap_of_the_bands_other_than_f_at_the_valence_in_the_Hubbard-I_limit_in_eV": 2.4, "free_f_ion's_effective_moment_at_300_K_in_μB": 2.6}, "notes_on_the_results": {"notes": ["Ce is trivalent here, with one 4f electron. For each Ce, it would cost 3.3 eV to lift one into the empty bands and 4.9 eV to bring one in from the filled bands.", "The cost of lifting one is a mean over unlike sites: 3.3 eV for Ce1, 3.5 eV for Ce2, 3.3 eV for Ce3, 3.3 eV for Ce4, 3.2 eV for Ce5 and 3.3 eV for Ce6.", "With trivalent Ce, the other bands have a gap of 2.4 eV, which PBEsol usually makes 1 to 2 eV too small. PBEsol puts the filled bands too high. With Eu³⁺ filling the cells of 15 hosts, the cost of gaining an electron came out 0.2 to 2 eV under the peak of its charge-transfer absorption in them (Dorenbos, J. Mater. Chem. C 11, 8129, 2023), and least so beside Ti, V or S. Since the other bands' true gap is wider, the smallest is probably that from Ce5's 4f to the empty bands, here 3.2 eV.", "The cost of lifting an electron can lie well above the absorption edge where the empty bands are another cation's, and in some compounds of Ce and Pr.", "Before rounding, the two costs add up to 8.2 eV. Of that, 2.4 eV is the bands' gap, and −0.7 eV comes from Hund's rules and spin–orbit coupling. The other 6.4 eV is mostly the screened repulsion U between evenly spread 4f electrons, and partly the Fermi level's shift as the other bands fill or empty.", "The free ion's ground multiplet is ²F5/2, with g = 0.86 and a saturated moment of 2.1 μB, and the next lies 275 meV higher. Its effective moment at 300 K is 2.6 μB.", "Leaving the ion in an excited multiplet gives further strong peaks, which cost up to 2.2 eV more in inverse photoemission."], "on_the_method": {"caveats": ["Since the other bands' true gap is wider, the smallest is probably that from Ce5's 4f to the empty bands, here 3.2 eV."]}}, "run_times": {"this_calculation": ["Elk, PBEsol all-electron ground state with f electrons in the core, 3 runs (54 atoms): 1.8 to 3.1 h each on 16 vCPUs, summing to 7.3 h."]}}